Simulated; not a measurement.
{"formula": "Sc12Ni6Si", "space_group": "Im-3", "property": "magnetic ground state among collinear orders", "method": {"name": "r²SCAN", "program": "dft", "known_error": "On metals with no moment on V to Ni or in an f shell in our tests, it told rightly whether a magnet has a net moment or is an antiferromagnet in 4 of 7, gave moments to 7 of 18 that have no magnetic order, and made weak magnets' moments several times too large. Its competing phases and elements may have used any of our builds. Put on one zero, their energies agreed within 0.13 meV per atom in nine of ten, but about one magnetic run in fifty ended in another state."}, "notes": ["This is the lowest state found from seven collinear starts."], "caution": "Some of these results are doubtful; see the notes after them.", "structure": {"cell": {"a": 8.93}, "sites": [["Sc", "24g", 0, 0.1867, 0.2965], ["Ni", "12e", 0.1328, 0, 0.5], ["Si", "2a", 0, 0, 0]], "relaxed_in": "r²SCAN", "starting_structure": "a calculated one from the Alexandria database"}, "values": {"magnetic_order": "ferromagnetic", "kind_of_order_is_decided_in_this_method": false, "net_moment_μB_per_formula_unit": 0.69, "magnetisation_T": 0.022, "spin_polarisation_at_fermi_level_percent": -21}, "ground_state": {"method": "r²SCAN", "program": "dft", "energy_above_hull_meV_per_atom": 35}, "notes_on_the_results": {"notes": ["Its moments are too faint for the states to be ranked, so the kind of order isn't decided.", "The polarisation is averaged over about 0.1 eV, and is negative since it favours the minority spin.", "The moment lies between the atoms. DFT often gives a metal weak moments that the real one lacks, so this one's may not be real."]}}